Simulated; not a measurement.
{"compound": "Fe(C8H12ISi)2", "formula": "C16H24FeI2Si2", "g_per_mol": 582.2, "ligands_with_charges_guessed_from_their_bond_lengths": {"C8H12ISi": "C[Si](C)(C)[c-]1ccc(I)c1, bound by 5 C"}, "crystal": "The start is a measured structure (at 173 K, Foucher et al., 1999, doi:10.1107/S0108270198009792; COD 2008064). As it's used here, it's in P2_1/c and is made of molecules, with 4 C16H24FeI2Si2 in a primitive cell.", "method": "Plane-wave PAW DFT in VASP 6.6.1, at 520 eV, without spin–orbit coupling. rev-vdW-DF2 relaxed the crystal, with its cell and in its starting symmetry unless a mode at Γ proved clearly unstable, and the free molecule. r²SCAN-D4, r²SCAN+rVV10 and, in all but the dearest crystals, PBE0-D4 are single points on those structures. The compound is taken to stay this crystal and to evaporate whole: melting, other crystal forms, the loss of a ligand and decomposition weren't calculated, so a value doesn't show that it can be sublimed. Each molecule is in a cube that keeps it over 9 Å from its images, with a dipole correction. The crystal's k-mesh is 2×2×1 for its energies, in a primitive cell of 9.2×12.0×18.8 Å, and repeats over at least 10.5 Å for its relaxation. PBE0's exact exchange is cut off at 7 Å in both phases. No larger or smaller molecule was tried in the vapour. Its vibrations weren't calculated, so it has no vapour pressure, and the crystal's stability is untested.", "known_errors": ["In a check against measurements, rev-vdW-DF2 met our marks for enthalpies and temperatures, but missed our mark for changes between like compounds. They're mostly halides, carbonyls, cyclopentadienyls and β-diketonates, with no amide or alkoxide. Some vibrations, single points and gases' shapes were redone after its first scores.", "On 69 measured crystals the enthalpy's mean error was 13% in rev-vdW-DF2, 13% in r²SCAN-D4, 19% in r²SCAN+rVV10 and 11% in PBE0-D4, with biases of +8%, +3%, +17% and +3%. Part of that is the measurements', as two of one compound differ by 13% on average, in the 39 that have several. In rev-vdW-DF2 the change between 92 like pairs was off by 14 kJ/mol (81% of its mean size), with the right sign in 40 of the 53 changes of 10 kJ/mol or more.", "On 29, the kelvins at which a measured pressure is reached were off by 8%, 12%, 8% and 12%, in that order of methods, and the pressures by a mean 1.0, 1.6, 1.0 and 1.7 powers of ten. For the 16 metal-organics, hypothetical packings included, log10 of the calculated pressure over the measured one averaged +1.2, +1.9, +0.1 and +2.4, and 9 M(acac)3's entropies of sublimation were 12 to 20% too high, which r²SCAN+rVV10's high enthalpies offset.", "Hypothetical packings were off by 24% in 25 enthalpies and 15% in 6 temperatures, in rev-vdW-DF2. The worst temperature, ZrBr4's, was off by -44%.", "A second DFT program, our DFT code, repeated 44 early crystals' static energies on the same structures. It differed by a mean 1.5% in r²SCAN+rVV10, but was always lower in rev-vdW-DF2: by 4 to 7% for compounds with carbon, and by up to 18% for halides.", "In small crystals, 680 eV (six tested) or finer grids (five) moved the static energies by 0.6% at most. Another 3 Å on the least vacuum and the mesh's least repeat (eleven) moved them by up to 0.3%, or 2% in SbI3. A larger cell for the vibrations moved six crystals' entropies by up to 1.6%, and their lowest optical modes by up to 7%, but in 39 whose first cell had forces of over 0.04 eV/Å it moved the entropy by up to 6%, and in 17 of those a low mode by 10 to 58%. ", "For a random 30 early molecules of over 35 atoms, a longer search of the gas's shapes, from another seed, gained at most 0.6 kJ/mol (0.3% of the static energy). "], "spin": {"net_unpaired_electrons": "0", "about": "No other spin of the crystal's own molecule was calculated."}, "sublimation": [{"change": "Fe(C8H12ISi)2, crystal → Fe(C8H12ISi)2, gas", "static_energy_kJ_per_mol": {"rev-vdW-DF2": 129.0, "r²SCAN-D4": 108.9, "r²SCAN+rVV10": 126.7, "PBE0-D4": 117.8, "range": "20.1 kJ/mol, 17% of their mean size"}, "enthalpy_at_298_K_kJ_per_mol_guessed_as_2RT_less": {"rev-vdW-DF2": 124.1, "r²SCAN-D4": 104.0, "r²SCAN+rVV10": 121.8, "PBE0-D4": 112.8, "range": "20.1 kJ/mol, 17% of their mean size"}}], "parts_of_the_first_static_energy_kJ_per_mol": {"parting_the_rigid_molecules_in_rev-vdW-DF2": 132.6, "their_relaxing_in_the_gas_in_rev-vdW-DF2": -3.6, "the_D4_term_of_r²SCAN-D4": 78.1, "the_D4_term_of_PBE0-D4": 134.1}, "in_rev-vdW-DF2": {"mean_bonds_Å": {"measured": {"Fe–C": 2.034}, "relaxed_crystal": {"Fe–C": 2.034}, "gas": {"Fe–C": 2.035}}, "crystal": {"density_g_per_cm3": 1.874, "short_contacts_between_molecules_Å": {"C···H": 2.71, "I···H": 3.05, "I···C": 3.66}, "space_group": "P2_1/c", "hall_symbol": "-P 2ybc", "cell_Å_and_degrees": [11.979, 9.165, 21.793, 90.0, 120.386, 90.0], "fractional_sites": "I 0.5747 0.2023 0.9169; I 0.8963 0.8115 0.0891; Fe 0.8376 0.2057 0.1070; Si 0.1472 0.3017 0.1345; Si 0.6084 0.2704 0.1608; C 0.2017 0.4541 0.0976; C 0.1932 0.1171 0.1167; C 0.2173 0.3362 0.2323; C 0.4636 0.2725 0.0686; C 0.5673 0.1817 0.2250; C 0.6714 0.4586 0.1954; C 0.7558 0.3925 0.0519; C 0.9480 0.0757 0.1926; C 0.8906 0.4141 0.1020; C 0.8780 0.1799 0.2091; C 0.8751 0.2278 0.0263; C 0.7273 0.0446 0.1129; C 0.7470 0.2764 0.0055; C 0.8542 0.9928 0.1328; C 0.9661 0.3131 0.0868; C 0.7408 0.1619 0.1604; H 0.1672 0.4394 0.0405; H 0.3080 0.4649 0.1259; H 0.1624 0.5591 0.1033; H 0.2984 0.0986 0.1486; H 0.1649 0.1061 0.0603; H 0.1449 0.0293 0.1292; H 0.1899 0.4453 0.2415; H 0.3241 0.3331 0.2593; H 0.1870 0.2557 0.2584; H 0.4224 0.1620 0.0524; H 0.4879 0.3115 0.0289; H 0.3867 0.3433 0.0656; H 0.5308 0.0696 0.2087; H 0.4924 0.2450 0.2286; H 0.6530 0.1769 0.2789; H 0.7005 0.5188 0.1620; H 0.5971 0.5241 0.1985; H 0.7557 0.4513 0.2497; H 0.6748 0.4518 0.0493; H 0.0525 0.0623 0.2192; H 0.9298 0.4910 0.1462; H 0.9221 0.2619 0.2509; H 0.8984 0.1391 0.0013; H 0.6371 0.0037 0.0684"}, "gas": {"Fe(C8H12ISi)2": {"search": "The learned potential OrbMol-v2 relaxed 24 shaken starts, with any groups turned, and no other isomer tried. DFT relaxed the shape that it has in the crystal's start, and the potential's lowest. They ended within 0.3 kJ/mol. One ring was then turned halfway to its next atom and it was relaxed again, which gained under 0.3 kJ/mol, if anything.", "ligand_atoms_at_bonding_distance": "Fe has 10 C", "dipole_D": 2.63, "structure_Å": "I 1.755 -0.542 -2.497; I 1.126 -1.921 2.155; Fe -0.673 0.575 0.080; Si 0.400 3.325 2.034; Si -3.476 -0.696 -1.670; C 1.286 4.946 1.675; C 1.384 2.342 3.298; C -1.338 3.696 2.653; C -4.178 1.019 -2.000; C -2.540 -1.353 -3.161; C -4.886 -1.869 -1.248; C -0.418 1.591 -1.667; C -1.394 -0.042 1.882; C -0.706 2.498 -0.598; C -2.470 0.217 0.974; C 1.205 1.332 -0.019; C -1.126 -1.399 0.010; C 0.765 0.869 -1.301; C -0.563 -1.042 1.277; C 0.294 2.354 0.436; C -2.322 -0.619 -0.195; H 2.299 4.764 1.282; H 1.381 5.559 2.585; H 0.739 5.540 0.925; H 1.449 2.893 4.250; H 2.414 2.168 2.948; H 0.937 1.357 3.505; H -1.922 4.242 1.894; H -1.301 4.328 3.555; H -1.892 2.779 2.905; H -3.394 1.740 -2.279; H -4.695 1.414 -1.110; H -4.913 0.985 -2.819; H -1.669 -0.732 -3.418; H -3.200 -1.396 -4.043; H -2.171 -2.375 -2.976; H -5.446 -1.516 -0.367; H -5.596 -1.956 -2.086; H -4.507 -2.877 -1.021; H -0.985 1.457 -2.585; H -1.221 0.429 2.847; H -1.564 3.168 -0.559; H -3.258 0.953 1.130; H 2.058 0.934 0.530; H -0.687 -2.106 -0.693"}}}, "run_times": ["r²SCAN single point on a molecule, to choose its spin, in VASP (45 atoms): 66 s on 16 vCPUs (AMD EPYC).", "rev-vdW-DF2 relaxation of a crystal and its cell in VASP (180 atoms): 2,536 s on 16 vCPUs (Intel Xeon).", "single points on a crystal, up to r²SCAN+rVV10, in VASP (180 atoms): 1,282 s on 16 vCPUs (Intel Xeon).", "single points on a crystal, up to PBE0, in VASP (180 atoms): 2,836 s on 32 vCPUs (AMD EPYC).", "rev-vdW-DF2 single point on a molecule in its crystal's shape, in VASP (45 atoms): 180 s on 16 vCPUs (Intel Xeon).", "a search of a molecule's shapes, with the learned potential OrbMol-v2 (45 atoms): 92 s on 8 vCPUs (Intel Xeon).", "rev-vdW-DF2 relaxation of a molecule in VASP, 3 runs (45 atoms): 1,025 to 1,823 s each on 16 vCPUs (Intel Xeon).", "single points on a molecule, up to r²SCAN+rVV10, in VASP (45 atoms): 516 s on 16 vCPUs (Intel Xeon).", "single points on a molecule, up to PBE0, in VASP (45 atoms): 366 s on 16 vCPUs (Intel Xeon)."]}